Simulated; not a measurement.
{"formula": "C14H10O6U", "space_group": "C2/m", "property": "electronic permittivity and Born charges", "method": {"name": "HSE06 perturbation theory, with the ions held, on the structure from r²SCAN+rVV10", "program": "dft", "known_error": "In our tests of HSE06 on 19 crystals without moments, the electronic permittivity was typically 2% from the measured one, and at worst 35% too low, but no tested crystal was molecular or hydrogen-bonded or had Pa or a heavier actinide."}, "notes": ["The indices and the reflectance, at normal incidence, hold well below the gap and above the vibrations, and the polarisability is by Clausius and Mossotti's relation. A single permittivity is a mean over directions, and the single index and the reflectance follow from the mean electronic permittivity. The principal indices are listed lowest first, and the birefringence is their spread.", "Tensors have x along a and y in the plane of a and b, and a Born tensor is that of the atom at its site's listed position, with a row for each direction of the field. An element's sites are numbered in the structure's order.", "The structure's stability wasn't tested in HSE06.", "The values leave out spin–orbit coupling.", "The remaining notes are on the crystal's structure and ground state.", "The gap in r²SCAN+rVV10 is typically 20 to 30% too narrow, by our tests.", "With spin–orbit coupling a gap in r²SCAN+rVV10 is usually too narrow, so it needn't be nearer the real one than the gap without."], "caution": "The crystal's structure or ground state is in some doubt; see the notes after the results.", "structure": {"cell": {"a": 7.046, "b": 17.527, "c": 5.348, "beta": 98.43}, "sites": [["U", "2a", 0, 0, 0], ["H", "4h", 0, 0.431, 0.5], ["H", "8j", 0.1347, 0.2186, 0.8842], ["H", "8j", 0.1372, 0.3608, 0.8844], ["C", "4h", 0, 0.1262, 0.5], ["C", "4h", 0, 0.2105, 0.5], ["C", "4h", 0, 0.3692, 0.5], ["C", "8j", 0.0762, 0.2504, 0.7173], ["C", "8j", 0.0772, 0.3295, 0.7167], ["O", "4i", 0.2492, 0, 0.1166], ["O", "8j", 0.0492, 0.0914, 0.707]], "relaxed_in": "r²SCAN+rVV10", "starting_structure": "a measured one from the Crystallography Open Database"}, "values": {"electronic_permittivity": 2.92, "refractive_index": 1.71, "principal_refractive_indices": [1.51, 1.797, 1.807], "birefringence": 0.297, "reflectance_below_the_gap": 0.069, "electronic_polarisability_Å3_per_formula_unit": 30.5, "electronic_permittivity_tensor": [[2.33, 0, 0.22], [0, 3.23, 0], [0.22, 0, 3.21]], "born_charges_e": [{"site": "U", "mean": 5.7, "tensor": [[4.8, 0, 0.38], [0, 5.99, 0], [0.06, 0, 6.31]]}, {"site": "H1", "mean": 0.12, "tensor": [[0.2, 0, 0.05], [0, 0.02, 0], [0.02, 0, 0.13]]}, {"site": "H2", "mean": 0.12, "tensor": [[0.18, 0.03, -0.02], [0.04, 0.09, 0.05], [-0.04, 0.1, 0.09]]}, {"site": "H3", "mean": 0.11, "tensor": [[0.17, 0.03, -0.08], [0.02, 0.13, -0.07], [-0.07, -0.08, 0.03]]}, {"site": "C1", "mean": 2.52, "tensor": [[0.57, 0, -0.09], [0, 3.3, 0], [0.65, 0, 3.68]]}, {"site": "C2", "mean": -0.46, "tensor": [[-0.06, 0, 0.01], [0, -1.08, 0], [-0.07, 0, -0.25]]}, {"site": "C3", "mean": 0.07, "tensor": [[-0.12, 0, 0.09], [0, 0.23, 0], [0.04, 0, 0.1]]}, {"site": "C4", "mean": -0.01, "tensor": [[-0.11, -0.08, 0.01], [0.03, 0.11, 0.22], [0.05, -0.25, -0.03]]}, {"site": "C5", "mean": -0.19, "tensor": [[-0.2, 0.13, 0.06], [0.02, -0.29, 0.18], [0.05, 0.31, -0.07]]}, {"site": "O1", "mean": -1.27, "tensor": [[-2.02, 0, -0.57], [0, -0.89, 0], [-0.68, 0, -0.91]]}, {"site": "O2", "mean": -1.94, "tensor": [[-0.52, -0.14, 0.19], [-0.15, -2.33, 1.37], [0.01, 1.62, -2.97]]}]}, "ground_state": {"method": "r²SCAN+rVV10", "program": "dft", "energy_above_hull_meV_per_atom": 181, "magnetic_order": "none"}, "notes_on_the_results": {"notes": ["The remaining notes are on the crystal's structure and ground state.", "Its volume ends 7% smaller and its cell's a ends 8% shorter than in the measured structure from which it began. The calculation leaves out thermal and zero-point expansion."]}, "run_times": {"this_property": ["HSE06 single point (31 atoms, 15 k-points): 44 s on 16 vCPUs (AMD EPYC).", "HSE06 DFPT permittivity and Born charges with their ground state (31 atoms, 15 k-points): 9.2 min on 16 vCPUs (Intel Xeon).", "Together these used 2.7 vCPU-hours."]}}